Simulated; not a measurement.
{"formula": "Rb2TcBr6", "space_group": "Fm-3m", "property": "altermagnetism and spin splitting", "method": {"name": "r²SCAN+rVV10", "program": "dft", "known_error": "Its classing of a given order agreed with a second analysis for all 137 antiferromagnets in our tests, so it is as sure as the calculated order and structure."}, "notes": ["The remaining notes are on the crystal's structure and ground state.", "Without a U, the gap in r²SCAN+rVV10 of a compound with moments on an open d shell can be several times too narrow.", "r²SCAN+rVV10 can choose the wrong magnetic order, or give one to a crystal that really has none."], "values": {"is_altermagnet": false, "largest_spin_moment_within_a_sphere_μB": 2.2}, "structure": {"cell": {"a": 10.409}, "sites": [["Rb", "8c", 0.25, 0.25, 0.25], ["Tc", "4a", 0, 0, 0], ["Br", "24e", 0.242, 0, 0]], "relaxed_in": "r²SCAN+rVV10", "starting_structure": "a calculated one, made by putting other elements into a structure from the Materials Project or the Crystallography Open Database and relaxing it with the learned potential PET-OMat"}, "ground_state": {"method": "r²SCAN+rVV10", "program": "dft", "energy_above_hull_meV_per_atom": 0, "magnetic_order": "antiferromagnetic"}, "notes_on_the_results": {"notes": ["In the calculated order, spins are opposed in 2/3 of the Tc–Tc pairs at 7.36 Å and in none at 10.41 Å. The real crystal's pattern can be another.", "It isn't an altermagnet, since a translation takes one spin's atoms to the other's, which makes the two spins' bands the same at every k-point. None of the orders that were searched is one."]}}